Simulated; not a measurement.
{"formula": "Ba3Fe3TaSi2O14", "space_group": "P321", "property": "orbital make-up of the electronic states", "method": {"name": "r²SCAN+U (U = 2.5 eV on Fe), with Löwdin's projections of the states", "program": "our DFT code", "known_error": "In our tests on eleven compounds of Cr to Ni, VASP's U, which acts on other orbitals than our DFT code's, gave the d states 1 to 9 points more of the valence edge, in one made the lowest empty state another band's, and moved the d states' centre up by up to 0.4 eV and the anion's p down by up to 0.6 in the five where those were compared, while another choice of orbitals often changes a share by 10 to 60% of itself."}, "notes": ["Our DFT code projects the states on free atoms' orbitals, made orthogonal by Löwdin's method, and our own script averages over energy, so counts and shares are approximate.", "A shell's centre is the mean energy of the middle 80% of its filled states, over all its element's atoms, and its marks are the means around their 10% and 90% points. Its count includes its share of the bonds, so a formally empty shell has one too.", "What a shell has below the lowest energy that is counted, as in the 2s bands of N, O and F, is left out, so its count can be short.", "Energies are from the valence-band top, and states are counted down to −12 eV, or −17 for Ba 5p. A shell may have gaps between its marks, so its centre is a mean and needn't be a level. Weight in a distant band can pull a mark far out, and the centre too.", "The U lowers the filled states of the shell that it acts on and raises the empty ones, so these figures depend on its size.", "The shares of the highest filled and the lowest empty state are means over any states that are degenerate with them. Those within 0.3 eV can differ, since a flatter band nearby can outweigh that state.", "The rest of the states lies in shells that aren't named, such as most elements' outer s, or in no orbital, as between the atoms. Most metals' empty p shells aren't projected on, so their neighbours' counts and shares take in part of that weight.", "The empty d shell of Ba is projected on for the shares, and not for the counts.", "The d shell of Ba is wide enough to take in part of the neighbours' states, so its weight in the filled states can be too high.", "These states are calculated without spin–orbit coupling, which would split Ba 5p and Ta 5d.", "The remaining notes are on the crystal's structure and ground state.", "In our tests on oxides, the gap in r²SCAN with a U missed measured ones by 0.5 eV on average, and was about as often too wide as too narrow.", "r²SCAN+U can choose the wrong magnetic order, or give one to a crystal that really has none."], "caution": "The crystal's structure or ground state is in some doubt; see the notes after the results.", "values": {"filled_shells": {"Ba 5p": {"electrons_per_atom": 5.9, "centre_eV": -10.21, "lower_mark_eV": -10.3, "upper_mark_eV": -9.1}, "Fe 3d": {"electrons_per_atom": 5.7, "centre_eV": -5.16, "lower_mark_eV": -6.7, "upper_mark_eV": -1.4}, "Ta 5d": {"electrons_per_atom": 2.3, "centre_eV": -3.44, "lower_mark_eV": -5.1, "upper_mark_eV": -1.8}, "Si 3p": {"electrons_per_atom": 0.9, "centre_eV": -3.83, "lower_mark_eV": -6.2, "upper_mark_eV": -1.9}, "O 2p": {"electrons_per_atom": 5.2, "centre_eV": -2.25, "lower_mark_eV": -5.1, "upper_mark_eV": -0.5}}, "shares_within_0.3_eV_of_the_valence_band_top_percent": {"O 2p": 83, "Fe 3d": 12, "Ba 5d": 1, "the rest": 3}, "shares_within_0.3_eV_of_the_conduction_band_bottom_percent": {"Fe 3d": 84, "O 2p": 9, "Ta 5d": 4, "Ba 5d": 1, "the rest": 2}, "shares_of_the_highest_filled_state_percent": {"O 2p": 81, "Fe 3d": 15, "the rest": 3}, "shares_of_the_lowest_empty_state_percent": {"Fe 3d": 88, "O 2p": 5, "Ta 5d": 3, "Ba 5d": 1, "Si 3p": 1, "the rest": 2}, "other_spins_edge_below_the_valence_band_top_eV": 0.23, "other_spins_edge_above_the_conduction_band_bottom_eV": 0.1, "top_and_bottom_have_opposite_spins": true}, "structure": {"cell": {"a": 8.58, "c": 5.248}, "sites": [["Ba", "3e", 0.4321, 0, 0], ["Fe", "3f", 0.7477, 0, 0.5], ["Ta", "1a", 0, 0, 0], ["Si", "2d", "1/3", "2/3", 0.5232], ["O", "2d", "1/3", "2/3", 0.2188], ["O", "6g", 0.101, 0.2158, 0.2233], ["O", "6g", 0.177, 0.7017, 0.6474]], "relaxed_in": "r²SCAN+U (U = 2.5 eV on Fe)", "starting_structure": "a calculated one from the Materials Project"}, "ground_state": {"method": "r²SCAN+U", "program": "our DFT code", "energy_above_hull_meV_per_atom": 0, "magnetic_order": "ferrimagnetic", "kind_of_order_is_decided_in_this_method": false}, "notes_on_the_results": {"notes": ["The highest energy at which Ba 5p holds most of the states is −10.04 eV, and the next band begins 2.70 eV above that.", "The remaining notes are on the crystal's structure and ground state.", "The magnetic order is undecided, since most of the net moment is that of Fe spins, alone or in chains or layers, on which the other spins' couplings largely cancel, and no order was obtained that differs only in that these alternate.", "A non-collinear magnetic order, of which none was calculated, is likely to be lower."]}, "run_times": {"this_property": ["Our DFT code, r²SCAN+U single point with density of states, 2 runs (23 atoms, 80 k-points, 704-point k-mesh for the density of states, spin-polarised): 3.0 to 4.1 min each on 16 vCPUs (AMD EPYC).", "Of these, the runs added for the analysis of the shells used 66 vCPU-minutes.", "Of these, the runs added for the analysis of the band edges used 47 vCPU-minutes."]}}